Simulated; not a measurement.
{"formula": "BN", "space_group": "F-43m", "property": "a dopant's or impurity's charge states, levels and formation energy", "of": {"defect": "interstitial Ru"}, "series": ["Guests between the atoms in BN (F-43m)", "Ru between the atoms in different crystals"], "results": {"r²SCAN": {"method": {"name": "r²SCAN supercell at one k-point, searched from several starting structures in PBEsol, with more supplied afterwards, corrected for its size, and set against HSE06's band edges, with the energies of the states that are stable or nearly so from a larger supercell of 280 atoms", "program": "VASP 6.6.1 for the supercells and the alignment of the band edges, and our DFT code for the host's permittivities, gap in HSE06 and competing phases, with our own scripts for the search, the relaxations and the size correction", "known_error": "As it's run here, against 10 measured levels of interstitials (all in Si or Ge), this method was 0.08 eV off on average, or 7% of the gap (18% at worst), where guessing mid-gap is 27% off. Any that it didn't find in the gap (2) count as at its edge. That passed our mark. As it's run here, against 33 measured levels of 4d and 5d metals on a site (21 in Si or Ge), this method was 0.18 eV off on average, or 14% of the gap (35% at worst), and mostly too high, where guessing mid-gap is 26% off. Any that it didn't find in the gap (5) count as at its edge. That passed our mark. The tests of the method as it's run here weren't blind: the calculation, and our rules for which values count, were refined after results on those cases had been seen, though nothing was fitted to them. Formation energies were checked only for 8 interstitial 3d metals in Si, and were 0.43 eV (16%) from measured ones on average, and mostly too low.", "formation_energies": "They are VASP's, all lowered by 0.44 eV, which is our DFT code's difference from it on single points at a charge of +2, each with its own elements. That is because VASP's PAW files here are lighter. The codes' difference can change with the guest's valence and bonds, so at another charge most of that shift may not apply."}, "values": {"host_band_gap_in_HSE06_eV": 5.79, "stable_charges": [2, 0, -1, -2], "transition_levels": [{"charges": "+2/0", "above_valence_band_eV": 3.54, "below_conduction_band_eV": 2.25}, {"charges": "0/-1", "above_valence_band_eV": 4.11, "below_conduction_band_eV": 1.68}, {"charges": "-1/-2", "above_valence_band_eV": 5.49, "below_conduction_band_eV": 0.3}], "formation_energy_with_fermi_level_at_valence_band_top_eV": {"+3": 12.4, "+2": 11.71, "+1": 15.39, "0": 18.8, "-1": 22.91, "-2": 28.39}, "formation_energy_with_fermi_level_in_mid_gap_eV": 17.5, "growth_for_these_energies": {"favours_the_defect": "most", "chemical_potentials_from_elements_at_0_K_eV": {"Ru": 0.0}, "in_equilibrium_with": ["elemental Ru"]}, "unpaired_electrons": {"+2": 0, "0": 2, "-1": 1, "-2": 0}, "capture_of_a_carrier": {"charge_before": 0, "captures": "hole", "zero_phonon_line_eV": 3.41, "relaxation_energy_eV": 0.92, "mean_phonon_energy_meV": null, "huang_rhys_factor": null, "classical_barrier_to_nonradiative_capture_eV": null, "emission_peak_if_radiative_eV": 2.49, "emission_width_at_300_K_eV": null}}, "bader_charges": {"method": "Bader's partition of r²SCAN's density in our DFT code, on VASP's structures and spins, in units of e. They are usually much smaller than formal charges.", "by_the_cell's_charge": {"+2": {"guest": 0.58, "nearest_neighbours": [{"element": "B", "count": 4, "mean_charge": 2.17, "in_the_perfect_crystal": 2.26}, {"element": "N", "count": 6, "mean_charge": -2.06, "in_the_perfect_crystal": -2.26}]}, "0": {"guest": 0.95, "nearest_neighbours": [{"element": "B", "count": 1, "mean_charge": 1.51, "in_the_perfect_crystal": 2.26}, {"element": "N", "count": 4, "mean_charge": -2.09, "in_the_perfect_crystal": -2.26}]}, "−1": {"guest": 0.81, "nearest_neighbours": [{"element": "B", "count": 1, "mean_charge": 1.41, "in_the_perfect_crystal": 2.26}, {"element": "N", "count": 4, "mean_charge": -2.13, "in_the_perfect_crystal": -2.26}]}, "−2": {"guest": 0.61, "nearest_neighbours": [{"element": "B", "count": 1, "mean_charge": 1.36, "in_the_perfect_crystal": 2.26}, {"element": "N", "count": 4, "mean_charge": -2.2, "in_the_perfect_crystal": -2.26}]}}}, "second_code": {"method": "Our DFT code repeated the stable states in r²SCAN as single points on VASP's structures and spins, with its own PAW files and its own energies of the elements. It then searched each for a lower electronic state, with the spin free and the atoms held. The structures, the band edges, any change in a larger supercell and any hydrogen-like estimate are taken from the first calculation, so those aren't checked.", "levels_above_valence_band": {"(+2/0)": {"VASP_eV": 3.54, "dft_eV": 3.58, "difference_as_percent_of_the_gap": 0.6}, "(0/−1)": {"VASP_eV": 4.11, "dft_eV": 4.08, "difference_as_percent_of_the_gap": -0.5}, "(−1/−2)": {"VASP_eV": 5.49, "dft_eV": 5.5, "difference_as_percent_of_the_gap": 0.2}}, "formation_energy_from_the_elements_in_mid_gap": {"dft_eV": 17.5, "difference_as_percent": -2.4}, "search_by_charge": {"+2": "It found no state more than 0.05 eV lower.", "0": "It found no state more than 0.05 eV lower.", "−1": "It found no state more than 0.05 eV lower.", "−2": "It found no state more than 0.05 eV lower."}}, "g0w0": {"method": "Our DFT code ran G₀W₀ from r²SCAN, without spin–orbit coupling, on the host's own cell, with a k-mesh of 6×6×6, and on the defect's closed shells, with the supercell's 128 sites and one k-point. A closed shell's quasiparticle gives the level with the atoms held, and our own code corrects that for the cell's size, taking its charge as a point. VASP's energy of the relaxation that follows is added where an electron leaves, and subtracted where one arrives. A level that takes several electrons at once is the mean of its steps. These levels weren't converged in the cell's size or checked against measurements, and a d or f level can depend strongly on the functional from which G₀W₀ starts.", "host's_gap_eV": 6.64, "levels": {"(−1/−2)": {"r²SCAN's_level_as_percent_of_HSE06's_gap": 95, "doubt": "Our DFT code warned of this quasiparticle, or it mixes several of r²SCAN's orbitals.", "G₀W₀'s_level_above_its_valence_band_eV": 5.99, "as_percent_of_its_gap": 90, "steps": [{"from_charge": -2, "to_charge": -1, "G₀W₀'s_level_with_the_atoms_held_eV": 5.71, "r²SCAN's_relaxation_energy_eV": 0.43, "change_in_a_larger_supercell_eV": -0.16}]}}}}, "HSE06": {"method": {"name": "HSE06 supercell at one k-point, with the atoms relaxed from where r²SCAN left them after a search in PBEsol, and from the structures that were supplied afterwards, and corrected for its size, with r²SCAN's changes of energy in a larger supercell of 280 atoms", "program": "Our DFT code, after the semilocal runs in VASP 6.6.1, with our own scripts for the search, the relaxations and the size correction", "known_error": "As it's run here, against 9 measured levels of interstitials (all in Si or Ge), this method was 0.13 eV off on average, or 12% of the gap (28% at worst), where guessing mid-gap is 26% off. Any that it didn't find in the gap (2) count as at its edge. That missed our pass mark, since it lacked over a fifth of the levels. It gave no value for 1 more. As it's run here, against 33 measured levels of 4d and 5d metals on a site (21 in Si or Ge), this method was 0.12 eV off on average, or 10% of the gap (32% at worst), and mostly too high, where guessing mid-gap is 26% off. Any that it didn't find in the gap (6) count as at its edge. That passed our mark. The tests of the method as it's run here weren't blind: the calculation, and our rules for which values count, were refined after results on those cases had been seen, though nothing was fitted to them."}, "values": {"host_band_gap_eV": 5.79, "stable_charges": [2, 0, -1, -2], "transition_levels": [{"charges": "+2/0", "above_valence_band_eV": 3.47, "below_conduction_band_eV": 2.32}, {"charges": "0/-1", "above_valence_band_eV": 3.86, "below_conduction_band_eV": 1.93}, {"charges": "-1/-2", "above_valence_band_eV": 5.39, "below_conduction_band_eV": 0.4}]}}, "DD-RSH-CAM": {"method": {"name": "DD-RSH-CAM supercell at one k-point, with the atoms relaxed from where r²SCAN left them after a search in PBEsol, and from the structures that were supplied afterwards, and corrected for its size, with r²SCAN's changes of energy in a larger supercell of 280 atoms", "program": "Our DFT code, after the semilocal runs in VASP 6.6.1, with our own scripts for the search, the relaxations and the size correction", "known_error": "As it's run here, against 9 measured levels of interstitials (all in Si or Ge), this method was 0.23 eV off on average, or 20% of the gap (54% at worst), and mostly too high, where guessing mid-gap is 26% off. Any that it didn't find in the gap (2) count as at its edge. That missed our pass mark, since it lacked over a fifth of the levels. It gave no value for 1 more. As it's run here, against 31 measured levels of 4d and 5d metals on a site (21 in Si or Ge), this method was 0.17 eV off on average, or 13% of the gap (32% at worst), and mostly too high, where guessing mid-gap is 25% off. Any that it didn't find in the gap (6) count as at its edge. That passed our mark. It gave no value for 2 more. The tests of the method as it's run here weren't blind: the calculation, and our rules for which values count, were refined after results on those cases had been seen, though nothing was fitted to them."}, "values": {"host_band_gap_eV": 6.54, "stable_charges": [2, 0, -1, -2], "transition_levels": [{"charges": "+2/0", "above_valence_band_eV": 3.96, "below_conduction_band_eV": 2.58}, {"charges": "0/-1", "above_valence_band_eV": 4.34, "below_conduction_band_eV": 2.2}, {"charges": "-1/-2", "above_valence_band_eV": 5.92, "below_conduction_band_eV": 0.62}]}}}, "formation_energy_from_the_elements_in_mid_gap": {"about": "The guest comes from its element at 0 K, and any atom that it replaces returns to its own, so no compound limits their chemical potentials. The Fermi level is in the middle of HSE06's gap, and each method has its own lowest charge there. The elements have r²SCAN's structures and magnetic orders in each method, but for weak moments and moves worth under 0.05 eV, and any change that r²SCAN found in a larger supercell is added in each. Unless it's noted otherwise, the r²SCAN and rev-vdW-DF2 values are VASP's, shifted by our DFT code's difference from it on single points in r²SCAN. The HSE06 value comes from the same code and supercells as its levels, with no dispersion forces. The rev-vdW-DF2 value comes from single points in VASP on r²SCAN's structures and spins, at each charge within 0.5 eV of the lowest in r²SCAN. HSE06's and rev-vdW-DF2's formation energies haven't been checked against measurements. HSE06's value rests on elemental Ru, and a hybrid is poorly suited to a metal with partly filled d bands. The shift of VASP's values is 0.44 eV downwards.", "r²SCAN": {"program": "VASP, shifted towards our DFT code", "charge": 2, "energy_eV": 17.5}, "HSE06": {"program": "our DFT code", "charge": 2, "energy_eV": 17.0, "by_charge_with_fermi_level_at_valence_band_top_eV": {"+2": 11.21, "0": 18.16, "−1": 22.02, "−2": 27.41}}, "rev-vdW-DF2": {"program": "VASP, shifted towards our DFT code", "charge": 2, "energy_eV": 17.58}, "agreement": {"on_the_sign": "they agree", "spread_eV": 0.58, "spread_as_percent_of_the_mean_size": 3}}, "explaining_quantities": {"about": "These are for the first supercell, and the charges that came out stable, except those whose energy is only an estimate. Each functional relaxes from the last one's structure, and stops once it's predicted to gain under 8 meV more (16 in r²SCAN, after its first step), so distances may be a few hundredths of an Å off its own minimum, or still the last one's. One k-point can split bonds that should be equal, by as much as 6% for a soft centre in a narrow gap, and so a splitting of that size doesn't show a real distortion. A guest's move off its site may be false too. Orbitals are Kohn–Sham ones at the supercell's one k-point, which misses the band edges, and count from that functional's own valence-band top with no correction for the cell's charge, so they aren't transition levels. The nearest atoms needn't all be bonded.", "host_band_edges_on_r²SCAN's_structure_with_the_mean_potentials_aligned": {"r²SCAN": {"valence_band_top_eV": 0.0, "conduction_band_bottom_eV": 4.98}, "HSE06": {"valence_band_top_eV": -0.7, "conduction_band_bottom_eV": 5.09}}, "host_static_permittivity_in_r²SCAN_principal_values": [6.9, 6.9, 6.9], "r²SCAN": {"moments_and_shares": "within VASP's atomic spheres", "by_charge": {"+2": {"nearest_atoms_Å": {"B": [1.9, 1.92, 1.92, 1.95], "N": [1.95, 1.96, 1.98, 2.01, 2.02, 2.03]}, "largest_move_of_a_host_atom_Å": 0.57, "the_cell's_moment_μB": 0, "highest_filled_orbital": {"eV": -0.21, "percent_on_the_guest": 24}, "lowest_empty_orbital": {"eV": 4.03, "percent_on_the_guest": 47}}, "0": {"nearest_atoms_Å": {"N": [1.85, 1.9, 1.91, 2.0], "B": [2.04]}, "largest_move_of_a_host_atom_Å": 2.31, "the_cell's_moment_μB": 2, "moment_on_the_guest_μB": 0.9, "highest_filled_orbital": {"eV": 2.65, "percent_on_the_guest": 36}, "lowest_empty_orbital": {"eV": 3.55, "percent_on_the_guest": 67}}, "-1": {"nearest_atoms_Å": {"N": [1.88, 1.89, 1.89, 2.02], "B": [2.03]}, "largest_move_of_a_host_atom_Å": 2.27, "the_cell's_moment_μB": 1, "moment_on_the_guest_μB": 0.63, "highest_filled_orbital": {"eV": 3.26, "percent_on_the_guest": 44}, "lowest_empty_orbital": {"eV": 4.24, "percent_on_the_guest": 67}}, "-2": {"nearest_atoms_Å": {"N": [1.89, 1.91, 1.92, 2.04], "B": [2.01]}, "largest_move_of_a_host_atom_Å": 2.28, "the_cell's_moment_μB": 0, "highest_filled_orbital": {"eV": 4.09, "percent_on_the_guest": 65}, "lowest_empty_orbital": {"eV": 5.05, "percent_on_the_guest": 47}}}}, "HSE06": {"moments_and_shares": "Hirshfeld's and Voronoi's, in our DFT code", "by_charge": {"+2": {"nearest_atoms_Å": {"B": [1.9, 1.91, 1.92, 1.95], "N": [1.95, 1.95, 1.97, 2.0, 2.01, 2.02]}, "largest_move_of_a_host_atom_Å": 0.57, "the_cell's_moment_μB": 0, "highest_filled_orbital": {"eV": -0.29, "percent_on_the_guest": 10}, "lowest_empty_orbital": {"eV": 4.93, "percent_on_the_guest": 20}}, "0": {"nearest_atoms_Å": {"N": [1.84, 1.89, 1.9, 1.99], "B": [2.05]}, "largest_move_of_a_host_atom_Å": 2.31, "the_cell's_moment_μB": 2, "moment_on_the_guest_μB": 0.81, "highest_filled_orbital": {"eV": 2.73, "percent_on_the_guest": 19}, "lowest_empty_orbital": {"eV": 4.58, "percent_on_the_guest": 32}}, "-1": {"nearest_atoms_Å": {"N": [1.87, 1.88, 1.89, 2.02], "B": [2.02]}, "largest_move_of_a_host_atom_Å": 2.27, "the_cell's_moment_μB": 1, "moment_on_the_guest_μB": 0.59, "highest_filled_orbital": {"eV": 3.31, "percent_on_the_guest": 24}, "lowest_empty_orbital": {"eV": 5.34, "percent_on_the_guest": 42}}, "-2": {"nearest_atoms_Å": {"N": [1.88, 1.91, 1.92, 2.03], "B": [2.0]}, "largest_move_of_a_host_atom_Å": 2.28, "the_cell's_moment_μB": 0, "highest_filled_orbital": {"eV": 4.18, "percent_on_the_guest": 43}, "lowest_empty_orbital": {"eV": 5.99, "percent_on_the_guest": 14}}}}, "DD-RSH-CAM": {"moments_and_shares": "Hirshfeld's and Voronoi's, in our DFT code", "by_charge": {"+2": {"nearest_atoms_Å": {"B": [1.9, 1.91, 1.92, 1.95], "N": [1.95, 1.95, 1.97, 2.0, 2.0, 2.01]}, "largest_move_of_a_host_atom_Å": 0.57, "the_cell's_moment_μB": 0, "highest_filled_orbital": {"eV": -0.32, "percent_on_the_guest": 7}, "lowest_empty_orbital": {"eV": 5.84, "percent_on_the_guest": 15}}, "0": {"nearest_atoms_Å": {"N": [1.85, 1.89, 1.89, 1.99], "B": [2.06]}, "largest_move_of_a_host_atom_Å": 2.32, "the_cell's_moment_μB": 2, "moment_on_the_guest_μB": 0.83, "highest_filled_orbital": {"eV": 2.73, "percent_on_the_guest": 16}, "lowest_empty_orbital": {"eV": 5.49, "percent_on_the_guest": 21}}, "-1": {"nearest_atoms_Å": {"N": [1.87, 1.88, 1.89, 2.02], "B": [2.03]}, "largest_move_of_a_host_atom_Å": 2.27, "the_cell's_moment_μB": 1, "moment_on_the_guest_μB": 0.63, "highest_filled_orbital": {"eV": 3.35, "percent_on_the_guest": 18}, "lowest_empty_orbital": {"eV": 6.29, "percent_on_the_guest": 31}}, "-2": {"nearest_atoms_Å": {"N": [1.88, 1.91, 1.92, 2.03], "B": [2.0]}, "largest_move_of_a_host_atom_Å": 2.28, "the_cell's_moment_μB": 0, "highest_filled_orbital": {"eV": 4.21, "percent_on_the_guest": 41}, "lowest_empty_orbital": {"eV": 6.84, "percent_on_the_guest": 10}}}}}, "structure": {"host": {"relaxed_in": "r²SCAN", "relaxed_by": "our DFT code", "cell": {"a": 3.61}, "sites": [["B", "4a", 0, 0, 0], ["N", "4c", 0.25, 0.25, 0.25]], "starting_structure": "a measured one from the Crystallography Open Database"}, "defect_in_r²SCAN": {"supercell_vectors_Å": [[-7.219, 0.0, 7.219], [0.0, 7.219, 7.219], [-7.219, 7.219, 0.0]], "the_16_nearest_atoms_from_the_guest_by_charge_Å": {"+2": [["B", 1.21, 0.75, 1.26], ["B", -1.18, -0.9, 1.21], ["B", 1.24, -1.27, -0.72], ["B", -0.78, 1.28, -1.24], ["N", -0.06, 0.19, -1.94], ["N", -1.95, -0.12, 0.23], ["N", -0.06, 1.98, -0.14], ["N", 0.19, -2.0, 0.01], ["N", 2.01, -0.08, 0.12], ["N", 0.07, -0.03, 2.03], ["B", -0.88, -0.88, -2.68], ["B", -2.7, -0.95, -0.82], ["B", -0.83, -2.77, -0.86], ["B", -0.88, 2.73, 0.93], ["B", 0.99, 0.93, -2.7], ["N", -1.73, -1.8, -1.72]], "0": [["N", -1.45, 0.84, -0.8], ["N", 1.2, -1.25, -0.79], ["N", 1.17, 0.81, 1.26], ["N", -0.91, -1.25, 1.28], ["B", 0.83, 1.33, -1.3], ["B", -0.61, 1.6, -1.57], ["B", -1.91, -0.27, -1.62], ["B", -1.91, 1.65, 0.3], ["B", 0.15, -2.05, -1.57], ["B", 2.04, -0.29, -1.59], ["B", 0.13, 1.6, 2.07], ["B", 2.04, 1.62, 0.32], ["B", -1.71, -2.05, 0.28], ["B", -1.71, -0.25, 2.07], ["N", -0.79, -1.09, -2.44], ["B", 1.94, -2.04, 0.24]], "-1": [["N", 1.16, -1.23, -0.83], ["N", -1.43, 0.9, -0.84], ["N", 1.12, 0.87, 1.25], ["N", -1.01, -1.22, 1.26], ["B", 0.7, 1.38, -1.32], ["B", -0.66, 1.72, -1.67], ["B", 1.96, -0.22, -1.62], ["B", -1.95, -0.2, -1.64], ["B", 0.09, -2.0, -1.6], ["B", -1.94, 1.68, 0.25], ["B", 1.96, 1.66, 0.27], ["B", 0.08, 1.64, 2.03], ["B", -1.78, -1.99, 0.25], ["B", -1.78, -0.21, 2.03], ["B", 1.88, -2.0, 0.2], ["B", 1.87, -0.16, 2.03]], "-2": [["N", -1.45, 0.9, -0.8], ["N", 1.22, -1.26, -0.76], ["N", 1.16, 0.82, 1.29], ["B", 0.73, 1.38, -1.27], ["N", -0.96, -1.24, 1.3], ["B", -0.64, 1.69, -1.61], ["B", -1.9, -0.22, -1.58], ["B", -1.86, 1.65, 0.32], ["B", 0.15, -2.01, -1.53], ["B", 1.99, -0.24, -1.54], ["B", 1.99, 1.63, 0.32], ["B", 0.13, 1.6, 2.06], ["B", -1.72, -2.0, 0.3], ["B", -1.72, -0.23, 2.07], ["N", -0.8, -1.07, -2.42], ["B", 1.93, -2.01, 0.25]]}}}, "notes": {"on all the methods": ["Charges from +4 to −2 were calculated, in a supercell of 128 atoms whose images lie 10.2 Å apart. There, at one mean-value k-point, away from Γ, VASP relaxed 81 defect structures with PBEsol, and then, with r²SCAN, the best at each charge that the defect held. A relaxation stops, often at its first step in the second functional, once it is predicted to gain under 4 meV more in the first or 8 meV in the second (16 after its first step), and that gain is counted. One that runs out of steps may have up to 50 meV left. The size correction (after Kumagai and Oba) uses a static permittivity of 6.9. Of the structures in PBEsol, 60 began from random places, at charges of +2, +1, 0, −1 and −2. Where PBEsol left other forms near the best there, the lowest few were relaxed in r²SCAN too. Last, five in PBEsol began from the best structure of a nearby charge. That stage found no clearly lower state that is counted. Since the first supercell's size can decide between close structures, one more of them, at a charge of −2, was relaxed in r²SCAN in a larger one too. No clearly lower state came of that. After all that, three more structures were supplied, since other runs of ours suggested a lower state or a further stable charge. At 0, −1 and −2 there were three that we had reached by relaxations, at this charge or others, from a structure that our searches by DFT had found for another guest in this crystal. Each was relaxed in r²SCAN in the first supercell and, if it was sound there, in the larger one, which decides. That lowered r²SCAN's own state by 0.46 eV at 0, 1.27 eV at −1 and 1.20 eV at −2. Each form that we had reached so was also tried in PBEsol at any nearby charge where it seemed promising, and only the best were supplied.", "But for what was supplied, only its likeliest places and some random ones were calculated, so a lower one may have been missed.", "A guest that takes a host atom's site, and leaves that atom between the others, can count as this defect too, but the search often misses such forms. The values aren't compared with those of the two as separate defects, which may cost less.", "At a charge of 0, −1 and −2 it has in effect taken one B's site in the first supercell, so the atom without a site is the host's.", "At a charge of 0, −1 and −2 the larger supercell changed the energy by far more than is usual, so the two cells may have relaxed to different structures, and the energies and levels there are less sure.", "Only the nearest neighbours are listed, so longer bonds may be left out.", "Every value leaves out spin–orbit coupling, which in r²SCAN hardly changes the host's gap.", "The host was relaxed with its symmetry kept. On a coarser k-mesh that both codes took, VASP's gap with the supercell's PAW files differs from our DFT code's in HSE06 by −0.008 eV (−0.1%), and in DD-RSH-CAM by −0.005 eV (−0.1%).", "DD-RSH-CAM's share of exact exchange comes from the electronic permittivity in r²SCAN, and wasn't made self-consistent. Fitted to the screening in the random-phase approximation on r²SCAN's bands, its inverse range is 1.65 Å⁻¹.", "The search can still miss a lower structure. In 91 settled defects of a random sample, twelve further random starting structures at each charge that they held lowered the least energy at some Fermi level by over 0.1 eV in 11, in r²SCAN's first supercell. The median of those falls was 0.4 eV (17% of the gap), and the largest 1.9 eV. Counting unstable charges too, 27 of 424 states fell by over 0.1 eV. This record's values include no such further random structures.", "To scale any error here, 0.1 eV is 1.7% of this crystal's gap in HSE06. The tests and other runs of ours that the methods' notes cite mostly used earlier builds of the programs."], "on r²SCAN": ["Aligned by the mean electrostatic potential, HSE06's valence-band top lies 0.70 eV below r²SCAN's, and its conduction-band bottom 0.11 eV above r²SCAN's, whose gap is 4.98 eV with the supercell's settings. Unless it is said below, a deep level stays put while those edges move, so its depth changes by that edge's shift.", "With r²SCAN, VASP also relaxed the states that are stable or nearly so in a larger supercell, of 280 atoms whose images lie 13.0 Å apart, and corrected them likewise. That changed their energies by −0.42 eV at +2, −0.43 eV at +1, −0.61 eV at 0, −0.86 eV at −1 and −1.02 eV at −2. The results include those changes, while the structures and the relaxation that follows a capture are the first cell's. Any other charge takes the change of the nearest one that was repeated. Counting from the valence-band top, the first cell alone gave (+2/0) at 3.64 eV; (0/−1) at 4.35 eV; (−1/−2) at 5.64 eV. A still larger cell might move (0/−1), (−1/−2) and the formation energy by up to as much again, either way.", "The level (+2/0) takes more than one electron at once (negative U), and there the charge +1 lies 0.14 eV higher.", "At a charge of +2, it has 4 B at 1.90 to 1.95 Å and 6 N at 1.95 to 2.03 Å. At a charge of 0, with two unpaired electrons and 51% of the atoms' spin on one Ru, it has 4 N at 1.85 to 2.00 Å and 1 B at 2.04 Å, and one B atom has moved 2.3 Å away from it. At a charge of −1, with one unpaired electron and 72% of the atoms' spin on one Ru, it has 4 N at 1.88 to 2.02 Å and 1 B at 2.03 Å, and one B atom has moved 2.3 Å away from it. At a charge of −2, it has 4 N at 1.89 to 2.04 Å and 1 B at 2.01 Å, and one B atom has moved 2.3 Å away from it.", "At a charge of 0 the defect can capture a hole from the valence-band top, which frees 3.41 eV. The atoms then rearrange, by 16.3 amu^½ Å in mass-weighted distance, and give 0.92 eV to phonons, so the emission peaks at 2.49 eV. Of that relaxation, 0.11 eV is the correction for the cell's size, mostly for the ions' polarisation beyond it. The motion and its forces are only those within the cell. An atom moves by 1.5 Å or more, even to the nearest copy of the final structure. Any error in HSE06's gap passes into these energies. So this capture's relaxation may include a step from one well to another, which one pair of parabolas doesn't describe, and no phonon energy, Huang–Rhys factor, barrier or width is given. This capture is at the level (+1/0), 3.41 eV above the valence-band top and 2.38 eV below the conduction-band bottom. That isn't among the levels above, since the state at a charge of +1 misses being stable by 0.14 eV where it comes nearest. In that state, with one unpaired electron and 47% of the atoms' spin on one B, it has 4 B at 1.92 to 1.96 Å and 6 N at 1.96 to 2.05 Å. This isn't the light of a transition within Ru's own d or f shells, which wasn't calculated. In our tests of an earlier version of this method in GaN, emission peaks were 0.15 to 0.9 eV too low, or 4 to 26% of its gap.", "Where Ru has a partly filled d or f shell, its levels are less sure, since r²SCAN misplaces such a shell.", "With the Fermi level at the valence-band top, the formation energy is 13.47 eV at a charge of +4. By these runs that charge is never stable, and in a larger cell the defect may not keep it.", "The size correction reaches 3.5 eV in the first supercell, so the energy at a charge of +3 and +2 is less sure. HSE06 often makes so wide a gap too narrow, by a few tenths of an eV or, in the widest, by over 2 eV, so levels may lie further from one edge or both than is given, and one just inside the true gap may be missed. The edges' error also passes into the formation energies of charged states, and of those with a shallow or localised carrier.", "The chemical potentials rest on energies at 0 K in r²SCAN, by our DFT code, of the elements, the host and any competing phases, each relaxed within its symmetry and searched for lower magnetic states in small cells. Those phases were picked from lists of known and predicted crystals by earlier calculations and learned potentials' estimates, so one may have been missed. Unmeasured cells that seem to be only the host with a little of the guest weren't counted."], "on HSE06": ["Our DFT code then relaxed the perfect cell and ten of the defect's structures in HSE06, on the same lattice. The perfect cell's atoms hardly moved. The valence-band top is the perfect cell's highest level, moved by HSE06's step from its k-point to the true top, and the gap of 5.8 eV is HSE06's by our DFT code.", "At each structure's end our DFT code searched for a lower electronic state, with the net spin free. The atoms were held in that search, so it can miss a state that is lower only once they have moved. For the states that count it found none more than 0.03 eV lower.", "Last, this hybrid relaxed the defect straight from each supplied structure. At 0, −1 and −2 that gave the state that counts, whose gain on relaxing is from there.", "With r²SCAN, VASP also relaxed the states that are stable or nearly so in a larger supercell, of 280 atoms whose images lie 13.0 Å apart, and corrected them likewise. That changed their energies by −0.42 eV at +2, −0.43 eV at +1, −0.61 eV at 0, −0.86 eV at −1 and −1.02 eV at −2. HSE06 wasn't run in that cell, and its energies at those charges are given the same changes. A still larger cell might move a level by up to as much again, either way. Any other charge takes the change of the nearest one that was repeated.", "As the Fermi level rises through the gap, the defect's charge goes from +2 to 0, then −1, then −2. (+2/0) lies 3.47 eV above the valence-band top and 2.32 eV below the conduction-band bottom. It takes more than one electron at once (negative U), and there the charge +1 lies 0.15 eV higher. (0/−1) lies 3.86 eV above the valence-band top and 1.93 eV below the conduction-band bottom. (−1/−2) lies 5.39 eV above the valence-band top and 0.40 eV below the conduction-band bottom.", "Counting from the valence-band top, the study from r²SCAN's energies, in the same gap, has (+2/0) at 3.54 eV; (0/−1) at 4.11 eV; (−1/−2) at 5.49 eV.", "At a charge of +2, it has 4 B at 1.90 to 1.95 Å and 6 N at 1.95 to 2.02 Å. At a charge of 0, with two unpaired electrons and 41% of the atoms' spin on one Ru, it has 4 N at 1.84 to 1.99 Å and 1 B at 2.05 Å, and one B atom has moved 2.3 Å away from it. At a charge of −1, with one unpaired electron and 59% of the atoms' spin on one Ru, it has 4 N at 1.87 to 2.02 Å and 1 B at 2.02 Å, and one B atom has moved 2.3 Å away from it. At a charge of −2, it has 4 N at 1.88 to 2.03 Å and 1 B at 2.00 Å, and one B atom has moved 2.3 Å away from it.", "The defect's own relaxation in HSE06 gained 0.06 eV at +4, 0.02 eV at +3, 0.02 eV at +2, 0.03 eV at +1, 0.02 eV at 0, 0.01 eV at −1 and 0.01 eV at −2.", "The following capture's numbers are only for information, and aren't settled, since one of its two states isn't counted as stable. At a charge of 0 the defect can capture a hole from the valence-band top, which frees 3.32 eV. The atoms then rearrange, by 16.4 amu^½ Å in mass-weighted distance, and give 1.07 eV to phonons, so the emission peaks at 2.25 eV. Of that relaxation, 0.11 eV is the correction for the cell's size, mostly for the ions' polarisation beyond it. The motion and its forces are only those within the cell. An atom moves by 1.5 Å or more, even to the nearest copy of the final structure. Any error in HSE06's gap passes into these energies. So this capture's relaxation may include a step from one well to another, which one pair of parabolas doesn't describe, and no phonon energy, Huang–Rhys factor, barrier or width is given. This capture is at the level (+1/0), 3.32 eV above the valence-band top and 2.47 eV below the conduction-band bottom. That isn't among the levels above, since the state at a charge of +1 misses being stable by 0.15 eV where it comes nearest. In that state, with one unpaired electron, it has 4 B at 1.92 to 1.95 Å and 6 N at 1.95 to 2.02 Å.", "Where Ru has a partly filled d or f shell, its levels are less sure, since its starting structures and spins come mostly from semilocal functionals, and a hybrid too can misplace such a shell.", "HSE06 often makes so wide a gap too narrow, by a few tenths of an eV or, in the widest, by over 2 eV, so levels may lie further from one edge or both than is given, and one just inside the true gap may be missed."], "on DD-RSH-CAM": ["Our DFT code then relaxed the perfect cell and ten of the defect's structures in DD-RSH-CAM, on the same lattice. The perfect cell's atoms hardly moved. The valence-band top is the perfect cell's highest level, moved by DD-RSH-CAM's step from its k-point to the true top, and the gap of 6.5 eV is DD-RSH-CAM's by our DFT code. DD-RSH-CAM's share of exact exchange falls from 100% at short range to 22% at long range, which is the inverse of the crystal's electronic permittivity, and is half way between at 0.3 Å.", "At each structure's end our DFT code searched for a lower electronic state, with the net spin free. The atoms were held in that search, so it can miss a state that is lower only once they have moved. For the states that count it found none more than 0.03 eV lower.", "Last, this hybrid relaxed the defect straight from each supplied structure. At 0, −1 and −2 that gave the state that counts, whose gain on relaxing is from there.", "With r²SCAN, VASP also relaxed the states that are stable or nearly so in a larger supercell, of 280 atoms whose images lie 13.0 Å apart, and corrected them likewise. That changed their energies by −0.42 eV at +2, −0.43 eV at +1, −0.61 eV at 0, −0.86 eV at −1 and −1.02 eV at −2. DD-RSH-CAM wasn't run in that cell, and its energies at those charges are given the same changes. A still larger cell might move a level by up to as much again, either way. Any other charge takes the change of the nearest one that was repeated.", "As the Fermi level rises through the gap, the defect's charge goes from +2 to 0, then −1, then −2. (+2/0) lies 3.96 eV above the valence-band top and 2.58 eV below the conduction-band bottom. It takes more than one electron at once (negative U), and there the charge +1 lies 0.19 eV higher. (0/−1) lies 4.34 eV above the valence-band top and 2.20 eV below the conduction-band bottom. (−1/−2) lies 5.92 eV above the valence-band top and 0.62 eV below the conduction-band bottom.", "Counting from the valence-band top, the study from r²SCAN's energies, in HSE06's gap of 5.8 eV, has (+2/0) at 3.54 eV; (0/−1) at 4.11 eV; (−1/−2) at 5.49 eV. That puts (+2/0) 2.25 eV, (0/−1) 1.68 eV and (−1/−2) 0.30 eV below HSE06's conduction-band bottom.", "At a charge of +2, it has 4 B at 1.90 to 1.95 Å and 6 N at 1.95 to 2.01 Å. At a charge of 0, with two unpaired electrons and 42% of the atoms' spin on one Ru, it has 4 N at 1.85 to 1.99 Å and 1 B at 2.06 Å, and one B atom has moved 2.3 Å away from it. At a charge of −1, with one unpaired electron and 63% of the atoms' spin on one Ru, it has 4 N at 1.87 to 2.02 Å and 1 B at 2.03 Å, and one B atom has moved 2.3 Å away from it. At a charge of −2, it has 4 N at 1.88 to 2.03 Å and 1 B at 2.00 Å, and one B atom has moved 2.3 Å away from it.", "The defect's own relaxation in DD-RSH-CAM gained 0.09 eV at +4, 0.03 eV at +3, 0.02 eV at +2, 0.05 eV at +1, 0.03 eV at 0, 0.02 eV at −1 and 0.02 eV at −2.", "The following capture's numbers are only for information, and aren't settled, since one of its two states isn't counted as stable. At a charge of 0 the defect can capture a hole from the valence-band top, which frees 3.77 eV. The atoms then rearrange, by 16.5 amu^½ Å in mass-weighted distance, and give 1.16 eV to phonons, so the emission peaks at 2.61 eV. Of that relaxation, 0.11 eV is the correction for the cell's size, mostly for the ions' polarisation beyond it. The motion and its forces are only those within the cell. An atom moves by 1.5 Å or more, even to the nearest copy of the final structure. Any error in DD-RSH-CAM's gap passes into these energies. So this capture's relaxation may include a step from one well to another, which one pair of parabolas doesn't describe, and no phonon energy, Huang–Rhys factor, barrier or width is given. This capture is at the level (+1/0), 3.77 eV above the valence-band top and 2.77 eV below the conduction-band bottom. That isn't among the levels above, since the state at a charge of +1 misses being stable by 0.19 eV where it comes nearest. In that state, with one unpaired electron, it has 4 B at 1.94 Å and 6 N at 1.95 to 2.01 Å.", "Where Ru has a partly filled d or f shell, its levels are less sure, since its starting structures and spins come mostly from semilocal functionals, and a hybrid too can misplace such a shell."]}, "run_times": ["HSE06 single point, with a search for lower states, in our DFT code (128 atoms): 215 s on 8 vCPUs (AMD EPYC).", "HSE06 relaxation, with a search for lower states, in our DFT code, 8 runs (128 to 129 atoms): 81 to 1,396 s each on 8 vCPUs (AMD EPYC, Intel Xeon).", "HSE06 band edges of the host in our DFT code (2 atoms): 5 s on 16 vCPUs (AMD EPYC).", "DD-RSH-CAM single point, with a search for lower states, in our DFT code (128 atoms): 271 s on 8 vCPUs (AMD EPYC).", "DD-RSH-CAM relaxation, with a search for lower states, in our DFT code, 8 runs (128 to 129 atoms): 178 to 2,660 s each on 8 vCPUs (AMD EPYC, Intel Xeon).", "DD-RSH-CAM band edges of the host in our DFT code (2 atoms): 8 s on 16 vCPUs (AMD EPYC).", "HSE06 relaxation, with a search for lower states, in our DFT code, 4 runs (129 atoms): 19 to 35 s each on one H100.", "HSE06 single point, with a search for lower states, in our DFT code (129 atoms): 19 s on one H100.", "DD-RSH-CAM relaxation, with a search for lower states, in our DFT code, 4 runs (129 atoms): 30 to 46 s each on one H100.", "DD-RSH-CAM single point, with a search for lower states, in our DFT code (129 atoms): 28 s on one H100.", "HSE06 single point of a reference in our DFT code (2 atoms): 31 s on 8 vCPUs (AMD EPYC).", "r²SCAN single point, with a search for lower states, in our DFT code, 5 runs (128 to 129 atoms): 38 to 302 s each on 8 vCPUs (AMD EPYC, AMD EPYC 9755, Intel Xeon).", "r²SCAN single point of a reference in our DFT code (2 atoms): 7 s on 8 vCPUs (AMD EPYC).", "G₀W₀ of the host in our DFT code (2 atoms): 7 s on 16 vCPUs (AMD EPYC).", "G₀W₀ of a doped supercell in our DFT code (129 atoms): 115 s on 16 vCPUs (AMD EPYC 9755)."]}